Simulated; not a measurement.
{"formula": "La5GaSn2", "space_group": "I4/mcm", "property": "a calculation that gave no result", "of": {"calculation": "magnetocrystalline anisotropy", "settings": {"functional": "r2SCAN", "self-consistent": false}}, "method": {"name": "magnetocrystalline anisotropy, for the crystal as relaxed in r²SCAN", "program": "dft"}, "notes": ["The remaining notes are on the crystal's structure and ground state.", "r²SCAN can give a metal moments that are too large, or that the real one lacks, and can choose the wrong order."], "structure": {"cell": {"a": 12.695, "c": 6.471}, "sites": [["La", "4b", 0, 0.5, 0.25], ["La", "16k", 0.081, 0.2098, 0], ["Ga", "4a", 0, 0, 0.25], ["Sn", "8h", 0.1604, 0.6604, 0]], "relaxed_in": "r²SCAN", "starting_structure": "a calculated one from the Alexandria database"}, "ground_state": {"method": "r²SCAN", "program": "dft", "energy_above_hull_meV_per_atom": 5, "magnetic_order": "ferromagnetic"}, "notes_on_the_results": {"notes": ["The anisotropy is not settled, since the spins' response to spin–orbit coupling could not be solved."]}, "run_times": {"this_calculation": ["r²SCAN single point with force-theorem magnetic anisotropy, stopped by an error (16 atoms, 81 k-points, spin-polarised): 91 s on 16 vCPUs (AMD EPYC)."]}}